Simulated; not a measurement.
{"formula": "PbSnTe2", "space_group": "R3m", "property": "point defect", "of": {"defect": "Te on Sn's site"}, "method": {"name": "r²SCAN+rVV10 supercell at one k-point, searched from several starting structures in PBEsol, corrected for its size, and set against HSE06's band edges", "program": "VASP 6.6.1, with our DFT code for the band edges and the permittivity, and pydefect 0.10.1 for the correction", "known_error": "This sort of defect wasn't checked systematically, but donors' levels deeper than 0.1 eV were 0.4 eV from measured ones on average, and anion vacancies' 0.6 eV; formation energies were 0.5 eV off for Schottky and Frenkel pairs, nearly all in halides, and a like calculation of neutral oxygen vacancies was 0.8 eV off."}, "notes": ["Charges from +2 to 0 were calculated, in a supercell of 48 atoms whose images lie 12.2 Å apart. There, at one mean-value k-point, away from Γ, VASP relaxed ten defect structures with PBEsol, and then, with r²SCAN+rVV10, the best at each charge that the defect held. A relaxation stops, often at its first step in the second functional, once it is predicted to gain under 4 meV more in the first or 8 meV in the second, and that gain is counted. One that runs out of steps may have up to 50 meV left. The size correction (after Kumagai and Oba) uses a static permittivity of 37 to 45 by axis.", "Only the nearest neighbours are listed, so longer bonds may be left out.", "The remaining notes are on the crystal's structure and ground state.", "Without spin–orbit coupling, the gap in r²SCAN+rVV10 of a compound of Pb, Bi or Po can be far wider than the real one, as it is in PbTe and Bi₂Te₃.", "With spin–orbit coupling a gap in r²SCAN+rVV10 is usually too narrow, so it needn't be nearer the real one than the gap without."], "caution": "Some of these results are doubtful; see the notes after them.", "structure": {"cell": {"a": 4.42, "c": 24.235}, "sites": [["Pb", "3a", 0, 0, 0], ["Sn", "3a", 0, 0, 0.172], ["Te", "3a", 0, 0, 0.5937], ["Te", "3a", 0, 0, 0.7713]], "relaxed_in": "r²SCAN+rVV10", "starting_structure": "a calculated one from the Alexandria database"}, "values": {"host_band_gap_eV": 0.53, "stable_charges": [0], "further_charges_may_be_stable": true, "transition_levels": [], "formation_energy_with_fermi_level_at_valence_band_top_eV": {"0": 0.9}, "formation_energy_with_fermi_level_in_mid_gap_eV": 0.9, "growth_for_these_energies": {"favours_the_defect": "most", "chemical_potentials_from_elements_at_0_K_eV": {"Te": -0.07, "Sn": -0.49}, "in_equilibrium_with": ["the phases into which the crystal would decompose, in its place", "solid SnTe from the Materials Project", "solid Sn₄Te₅ (structure by analogy)"]}, "opposite_growth": {"chemical_potentials_from_elements_at_0_K_eV": {"Te": -0.57, "Sn": 0.0}, "in_equilibrium_with": ["the phases into which the crystal would decompose, in its place", "elemental Sn", "solid SnTe from the Materials Project"], "adds_to_formation_energy_eV": 0.99}}, "ground_state": {"method": "r²SCAN+rVV10", "program": "our DFT code", "energy_above_hull_meV_per_atom": 58, "magnetic_order": "none"}, "notes_on_the_results": {"notes": ["Aligned by the mean electrostatic potential, HSE06's valence-band top lies 0.09 eV below r²SCAN+rVV10's, and its conduction-band bottom 0.10 eV above r²SCAN+rVV10's, whose gap is 0.34 eV with the supercell's settings. Spin–orbit coupling is left out, and may narrow that gap by up to about 1 eV. Unless it is said below, a deep level stays put while those edges move, so its depth changes by that edge's shift.", "The defect is neutral at every Fermi level, with no level in the gap.", "At a charge of 0, it has 5 Te at 2.90 to 3.47 Å, where Sn had 6 Te at 3.03 to 3.33 Å (of which 1 Te is now 3.61 Å away).", "These energies put the crystal 58 meV per atom above its competing phases of other formulas, so it is taken as level with them, which narrows the chemical potentials' range or fixes them.", "No run was made at a negative charge, since the search stops where PBEsol shows no level of the defect's own for more electrons, so such a state isn't ruled out.", "No growth is in equilibrium with so unstable a crystal. Its own atoms' chemical potentials are on average 0.06 eV higher than those that are used, and one element's may be many times that, which would shift the formation energies, but not the levels.", "The remaining notes are on the crystal's structure and ground state.", "Another structure of this formula, one from the Materials Project in space group R-3m, lies 53 meV per atom below the crystal."]}, "run_times": {"this_property": ["Our DFT code, r²SCAN single point, 2 runs (4 atoms): 5 s (75 k-points) and 8 s (338 k-points) on 4 vCPUs (AMD EPYC).", "Our DFT code, r²SCAN single point with band energies, 5 runs (4 atoms, 196 k-points): from 5 s (bands at 4 k-points) to 13 s (bands at 99 k-points) on 4 vCPUs (AMD EPYC), summing to 41 s.", "Our DFT code, HSE06 single point with band energies (4 atoms, 108 k-points, bands at 9 k-points): 86 s on 16 vCPUs (AMD EPYC).", "Our DFT code, r²SCAN DFPT Γ-point phonons, permittivity and Born charges with their ground state (4 atoms, 196 k-points, 784-point k-mesh for the density and further k-points of its own for the field's response): 44 s on 16 vCPUs (AMD EPYC).", "pydefect, finite-size charge corrections, 5 runs: 2 to 3 s each on 4 vCPUs, summing to 13 s.", "Its runs, timed or not, include those on the perfect crystal, and any on an element, but not those behind its hull of competing phases."]}}